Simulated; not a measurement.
{"material": "Pbam PbZrO₃(001), distorted by relaxation, on Pm-3m FeCo(110)", "what": "A dielectric film's permittivity, and the inverse capacitance of its ideal interface, calculated in r²SCAN+rVV10", "check_against_measurements": "The interface capacitance from this method failed its check against measurements, so it is only an ideal, abrupt interface's and shouldn't be taken for a real device's. On six measured capacitors it did worse than guessing, being about 60 m²/F too low for two of amorphous Al₂O₃, for which sapphire stood in, and from 7 too low to 9 too high for the others. The permittivities were far better than guessing, but also missed the bars that were set beforehand: the static one through a few crystals with soft modes, and the electronic one narrowly.", "cell": {"method": "Both lattices are from r²SCAN+rVV10 in VASP, and the electrode is strained to fit the film. This is the pair's smallest fit, whose faces needn't be those that would grow. The learned potential PET-MAD, with D3's dispersion, relaxed 30 placings and chose the endings and how the two lie. The potential has no spin, so it held the electrode rigid, with stand-ins for any Fe or Co. r²SCAN+rVV10 in our DFT code then relaxed the stack to 0.01 eV/Å, within any symmetry that it nearly had, and with the electrode's last 3 Å held where that potential left it. In DFT the electrode started as a ferromagnet. It wasn't searched for unstable modes, and nothing tests whether the two would react.", "film": {"bulk_lattice_lengths_A": [5.88, 11.804, 8.193], "atoms": 120, "thickness_between_outer_atoms_A": 23.1, "plane_at_the_interface_before_relaxing": "4 Zr and 4 O"}, "electrode": {"bulk_lattice_lengths_A": [2.828, 2.828, 2.828], "atoms": 60, "thickness_between_outer_atoms_A": 8.1, "plane_at_the_interface_before_relaxing": "6 Fe and 6 Co", "strain_in_the_plane": "+4.0% and −1.6%"}, "shortest_distance_across": "1.99 Å, from the electrode's Fe to the film's O"}, "warnings": ["Some of these results are doubtful; see the notes after them."], "definitions": "The permittivity is along the film's normal. For a film of thickness t, 1/C per area is t/(ε ε₀) plus this one interface's inverse capacitance, and a capacitor's other interface adds its own. t counts from where the film would begin if all its atoms had the density of its middle, and each Å by which that plane is moved into the film adds 11.29/ε m²/F. A negative value only means that the film acts thinner than t. The added oxide thickness is the same quantity in Å of SiO₂. The electrode's imperfect screening is included. A small part of that, the Fermi level's rise within its bands, was worked out from its levels outside the program. Here t counts from 0.99 Å above the electrode's highest atom. Our DFT code's own output counts t from the input's dielectric_boundary, midway between the two sides, and lacks that small part, so it prints another value.", "with_relaxed_ions": {"method": "r²SCAN+rVV10, on 5×2 k-points with 0.15 eV of Gaussian smearing. A charged sheet over the film draws in 3×10¹² electrons per cm², and the values come from a straight line through the potential's change in the film. The ions relax in its field, at 0 K, with the film free along its normal and in shear but clamped in its plane. Constant forces cancel those that the first relaxation left.", "program": "Our DFT code (PAW, 500 eV)", "known_error": "The permittivity was a median of 4% from measurements at room temperature, on 39 crystals, but four of the five measured above 30 came out 18 to 110% too high. The inverse capacitance failed its check, and in trials on about 40 stacks a thicker film, a tighter relaxation or an electrode's finer k-mesh moved it by up to 0.8 m²/F, but for one that then fell into another structure.", "warnings": ["Some of these results are doubtful; see the notes after them."], "why_null": "The film is too thin or uneven for one permittivity, which varies by 28% in its middle.", "moment_of_the_cell_bohr_magnetons": 141.2, "errors_from_the_lines_bend_and_any_leak_alone": {"permittivity": 30.0, "inverse_capacitance_m2_per_F": 0.4}, "static_permittivity": null, "inverse_interface_capacitance_m2_per_F": 0.6, "added_oxide_thickness_A": 0.2, "notes_on_the_results": {"warnings": ["The gate stack's results may be inaccurate because the permittivity varies by 28.4% near the middle of the film. Use a thicker film of one material.", "So high a permittivity rests on a soft mode, and is very sensitive to the lattice and the temperature."]}}, "with_frozen_ions": {"method": "r²SCAN+rVV10, on 5×2 k-points with 0.15 eV of Gaussian smearing. A charged sheet over the film draws in 3×10¹² electrons per cm², and the values come from a straight line through the potential's change in the film. The ions are frozen.", "program": "Our DFT code (PAW, 500 eV)", "known_error": "The permittivity was 5% too high on average, against 36 measured crystals. This inverse capacitance wasn't compared with measurements. A k-mesh twice as fine moved it by up to 0.3 m²/F on ten electrodes. VASP repeated it within 0.5 on five of the six stacks that had a value in both codes.", "moment_of_the_cell_bohr_magnetons": 141.2, "errors_from_the_lines_bend_and_any_leak_alone": {"permittivity": 0.05, "inverse_capacitance_m2_per_F": 0.2}, "electronic_permittivity": 5.73, "inverse_interface_capacitance_m2_per_F": -0.6, "added_oxide_thickness_A": -0.2}, "bulk_crystal": {"method": "The dielectric response of the film's bulk crystal in r²SCAN+rVV10, along the film's normal, at 0 K and in a fixed cell", "program": "our DFT code", "known_error": "Against measurements, the electronic value was 5% too high on average (41 crystals). The static one was a median of 5% off (43), but up to 60% too high where a mode is soft, and over three times too high in rutile.", "warnings": ["Some of these results are doubtful; see the notes after them."], "pressure_at_this_lattice_GPa": -0.1, "static_permittivity": 89.1, "electronic_permittivity": 5.72, "notes_on_the_results": {"warnings": ["The static dielectric tensor may be off by 0.3% because a polar mode is soft. Rerun with .accuracy('high') and without any SCF tolerance, then compare the two tensors."]}}, "structure": {"about": "As relaxed above. The first 120 atoms are the film's.", "cell_in_the_plane_A": [[5.88, 0.0], [0.0, 11.804]], "symbols": "Pb Pb Pb Pb O O O O O O O O Zr Zr Zr Zr O O O O Pb Pb Pb Pb O O O O O O O O Zr Zr Zr Zr O O O O Pb Pb Pb Pb O O O O O O O O Zr Zr Zr Zr O O O O Pb Pb Pb Pb O O O O O O O O Zr Zr Zr Zr O O O O Pb Pb Pb Pb O O O O O O O O Zr Zr Zr Zr O O O O Pb Pb Pb Pb O O O O O O O O Zr Zr Zr Zr O O O O Fe Co Fe Co Fe Co Fe Co Fe Co Fe Co Fe Co Fe Co Fe Co Fe Co Fe Co Fe Co Fe Co Fe Co Fe Co Fe Co Fe Co Fe Co Fe Co Fe Co Fe Co Fe Co Fe Co Fe Co Fe Co Fe Co Fe Co Fe Co Fe Co Fe Co", "positions_A": "0.80 1.59 39.07; 4.75 10.05 38.74; 3.74 4.31 39.07; 1.81 7.65 38.74; 1.21 9.86 38.78; 4.59 2.26 38.61; 4.15 7.85 38.78; 1.65 3.64 38.61; 0.28 0.32 37.18; 3.22 5.58 37.18; 0.26 6.12 36.96; 3.21 11.58 36.96; 4.47 7.28 36.83; 1.41 4.41 36.68; 4.35 1.49 36.68; 1.53 10.42 36.83; 5.45 9.18 36.69; 0.02 3.02 36.18; 2.96 2.88 36.18; 2.51 8.52 36.69; 1.24 1.57 34.67; 4.60 10.26 34.70; 4.18 4.33 34.67; 1.65 7.44 34.70; 1.15 10.50 34.76; 4.69 0.98 34.68; 4.09 7.20 34.76; 1.75 4.92 34.68; 0.08 2.90 33.00; 5.61 9.05 32.80; 2.67 8.65 32.80; 3.02 3.00 33.00; 1.41 4.45 32.65; 4.44 7.36 32.67; 1.50 10.34 32.67; 4.35 1.45 32.65; 0.04 5.97 32.49; 2.98 -0.07 32.49; 0.05 0.04 32.28; 2.99 5.85 32.28; 1.17 1.42 30.55; 4.69 10.29 30.66; 4.11 4.47 30.55; 1.75 7.41 30.66; 1.30 9.96 30.61; 4.55 1.84 30.62; 4.24 7.74 30.61; 1.61 4.06 30.62; 0.00 0.01 28.95; 2.94 5.89 28.95; -0.03 5.89 28.73; 2.91 0.01 28.73; 4.44 7.37 28.56; 1.40 4.44 28.57; 4.34 1.46 28.57; 1.50 10.33 28.56; 5.67 8.99 28.30; 0.18 2.80 28.32; 3.12 3.10 28.32; 2.73 8.71 28.30; 1.19 1.51 26.51; 4.63 10.27 26.52; 4.13 4.39 26.51; 1.69 7.43 26.52; 1.15 10.68 26.51; 4.69 1.12 26.52; 4.09 7.02 26.51; 1.75 4.78 26.52; 0.16 2.82 24.71; 5.67 8.99 24.73; 2.73 8.71 24.73; 3.10 3.08 24.71; 1.39 4.45 24.48; 4.43 7.38 24.46; 1.49 10.32 24.46; 4.33 1.45 24.48; -0.02 5.91 24.30; 2.92 -0.01 24.30; 0.01 0.02 24.09; 2.95 5.88 24.09; 1.16 1.43 22.50; 4.65 10.31 22.35; 4.10 4.47 22.50; 1.71 7.39 22.35; 1.30 9.92 22.40; 4.54 1.81 22.43; 4.24 7.78 22.40; 1.60 4.09 22.43; 0.10 0.08 20.77; 3.04 5.82 20.77; 0.07 6.06 20.56; 3.01 11.64 20.56; 4.41 7.40 20.34; 1.40 4.48 20.41; 4.34 1.42 20.41; 1.47 10.30 20.34; 5.49 9.15 20.17; 0.03 2.94 20.07; 2.97 2.96 20.07; 2.55 8.55 20.17; 1.34 1.51 18.50; 4.68 10.24 18.13; 4.28 4.39 18.50; 1.74 7.46 18.13; 1.18 10.45 18.22; 4.62 0.86 18.41; 4.12 7.25 18.22; 1.68 5.04 18.41; 0.03 2.96 17.14; 5.84 8.88 16.03; 2.89 8.83 16.03; 2.97 2.94 17.14; 1.49 4.28 16.49; 4.48 7.20 16.11; 1.54 10.50 16.11; 4.43 1.62 16.49; 5.89 5.68 16.03; 2.95 0.22 16.03; 0.02 0.22 15.97; 2.96 5.68 15.97; 5.88 4.92 6.00; 1.47 2.95 6.00; 5.88 2.95 7.97; 1.47 4.92 7.97; 5.88 4.90 9.98; 1.47 2.95 9.97; 5.88 2.95 11.99; 1.47 4.91 11.96; 5.79 4.98 14.06; 1.47 3.01 13.86; 5.88 0.98 6.00; 1.47 10.82 6.00; 5.88 10.82 7.97; 1.47 0.98 7.97; 5.87 0.99 9.98; 1.46 10.83 9.93; 5.84 10.82 11.88; 1.47 0.99 11.94; 5.97 0.90 14.07; 1.46 10.76 13.61; 5.88 8.85 6.00; 1.47 6.88 6.00; 5.88 6.88 7.97; 1.47 8.85 7.97; 5.87 8.85 9.95; 1.46 6.88 9.92; 5.91 6.89 11.88; 1.46 8.84 11.89; 5.88 8.87 14.04; 1.46 6.91 13.76; 2.94 4.92 6.00; 4.41 2.95 6.00; 2.94 2.95 7.97; 4.41 4.92 7.97; 2.93 4.90 9.98; 4.41 2.95 9.97; 2.94 2.95 11.99; 4.41 4.91 11.94; 3.03 4.99 14.07; 4.41 2.89 13.86; 2.94 0.98 6.00; 4.41 10.82 6.00; 2.94 10.82 7.97; 4.41 0.98 7.97; 2.94 0.99 9.98; 4.40 10.83 9.92; 2.97 10.81 11.88; 4.41 0.98 11.96; 2.85 0.92 14.06; 4.40 10.79 13.76; 2.94 8.85 6.00; 4.41 6.88 6.00; 2.94 6.88 7.97; 4.41 8.85 7.97; 2.93 8.85 9.95; 4.40 6.88 9.93; 2.90 6.89 11.88; 4.40 8.86 11.89; 2.94 8.83 14.04; 4.40 6.94 13.61"}, "notes_on_the_results": {"warnings": ["In the film's middle, bonds have changed by 0.05 Å rms and the spacing by −0.1%. So it is no longer quite the named crystal."]}, "run_times": ["structure search with the learned potential PET-MAD and D3 (180 atoms): 435 s on 16 vCPUs (Intel Xeon).", "r²SCAN+rVV10 relaxation of the stack in our DFT code (180 atoms): 1,203 s on 32 vCPUs (AMD EPYC).", "r²SCAN+rVV10 gating of the stack with frozen ions in our DFT code (180 atoms): 1,211 s on 60 vCPUs (Intel Xeon).", "r²SCAN+rVV10 gating of the stack with relaxed ions in our DFT code (180 atoms): 5,649 s on 60 vCPUs (Intel Xeon).", "r²SCAN+rVV10 dielectric response of the bulk crystal in our DFT code (40 atoms): 310 s on 32 vCPUs (AMD EPYC)."]}